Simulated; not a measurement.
{"property": "capture of carriers at a defect's level", "host": "α-quartz SiO₂", "formula": "SiO2", "space_group": "P3_221", "defect": "Ga on a site of Si next to N on a site of O", "symbol": "Ga_Si–N_O", "level": "(+3/+2)", "method": "Every value is calculated by DFT, and not measured, in our plane-wave PAW DFT code. Each is under its method's name: the screened hybrid HSE06; DD-r²SCAN, which is r²SCAN with a share of 1/ε∞ = 0.417 of unscreened exact exchange; the middle-range hybrid HISS; or plain r²SCAN, whose gap is too narrow. The cell has 144 sites, on r²SCAN's lattice, with one mean-value k-point and smooth cutoffs centred on 510 eV (HSE06 and HISS) and 540 eV (DD-r²SCAN and r²SCAN). Each charge's start came from a search of many sites, shapes and spins in r²SCAN and HSE06, on an earlier build. HSE06 relaxed those starts. To find two states that a downhill path joins, one charge's structure is then given the other charge and relaxed. Each method relaxed both states at those spins, and followed each along the line through the minima, with closed shells kept unpolarised. Lower electronic states were searched for at both minima's structures, and not at the other points. The points take a looser SCF tolerance than the default, which moved a test's energy by under 0.2 meV. Where the carrier leaves its orbital on the defect, the difference of the two curves is extended as a straight line. Levels have Kumagai and Oba's correction (Phys. Rev. B 89, 195205), and count from that method's own band edges. The ions beyond the cell are added, as a second vibration that a point charge displaces, to the relaxation energies, Huang–Rhys factors, light, barriers and cross-sections. Cross-sections follow Alkauskas, Yan and Van de Walle (Phys. Rev. B 90, 075202), on each method's anharmonic curves. All take HSE06's electron–phonon coupling with the bands within 26 meV of the edge, uncorrected for the cell's charge, and a point charge's Sommerfeld factor at HSE06's harmonic mean mass. That analysis is by our own code. There is no spin–orbit coupling, dispersion term, vibrational entropy or narrowing of the gap by vibrations.", "lab_check": {"result": "This kind missed most of the marks that were set before it was compared with measurements. Only its levels passed. The figures are HSE06's, mostly for Si, Ge and GaN, and no gate oxide or silicon nitride was checked.", "levels": "Passed in HSE06 and DD-r²SCAN, and missed in the other two. 55 of 57 were found, and missed by 0.13 eV on average (10% of the gap), and by up to 0.67. DD-r²SCAN's missed by 0.13, HISS's by 0.18 and r²SCAN's by 0.28. Differences within a host missed by 0.14 eV, which is 90% of their mean size, though those over 0.2 eV had the right sign in 93% of pairs. The only three in oxides (Ga₂O₃ and ZnO) were all about 0.4 eV too shallow (34 to 71% of their depth). HSE06's gaps of GaN and AlN are 8% too narrow, and the other hybrids' 5 to 16% too wide. Oxides' gaps may be further off.", "relaxation_energies": "Missed. 20 were too large by 0.17 eV on average (53% of the measured mean), as an offset and not a factor, and the other hybrids' were larger still. In GaN about 0.07 eV of that comes from how the measured ones are defined. Changes within a host were good to 28%, and those over 0.1 eV had the right sign in 96% of pairs. Ten phonon energies were 37% too low, largely as they leave out the ions beyond the cell.", "light": "Missed. All 16 energies were too low, by 0.45 eV on average (17%; DD-r²SCAN's missed by 12% and HISS's by 11%) and by up to 1.3 in ZnO, though changes over 0.2 eV within a host all had the right sign. Ten widths in GaN were within 11% on average, but their order was unreliable.", "cross_sections": "Missed badly. 30 of 44 got a value. The 16 that release under three times their relaxation energy were off by a median factor of 10, and by up to 10⁵. The other 14 were off by a median factor of about 6,000, and by up to 10¹⁰ or more, nearly all too low, as were all 7 at attractive centres.", "barriers": "Missed. The cross-sections' own had a value for only 11, which missed by 0.02 eV on average, or as much as their size. Of the 16 classical barriers on the curves, 8 were under 0.1 eV, and the rest were 0.12 to 2.3 eV. So a high barrier or a small cross-section here doesn't show that the real capture is slow."}, "known_error": "A random sample, of 69 levels of 25 defects, was repeated in HSE06 in a cell about twice as large, at one k-point. In gaps over 2 eV the levels moved by 0.3% of the gap on average, the relaxation energies by 1.5% of their mean and the barriers by 5% of theirs. In narrower gaps those were 1.3%, 7% and 27%, the last mostly in a few cases. Cross-sections typically moved under twofold, but at worst by over 10⁵ (in Ge). By the later, fuller set of those repeats, about one in nine distances between the minima, and one in seven Huang–Rhys factors, moved by 10% or more. Searching 26 crossings in all coordinates changed their barriers by about 20% of their mean, and lowered 5 by over 0.1 eV. In a small cell, VASP's HSE06 repeated 172 sums of the two relaxation energies to 0.3% of their mean in the wider gaps, and to 0.5% in the narrower. In one more it ended in another electronic state, and was 55% higher. A barrier that rests on an extended curve is rough. Searching 61 defects again, with three times the random moves, found a lower state at 7 of their 183 stable charges (4%).", "definitions": "Q is the mass-weighted distance along the straight line from the higher charge's minimum (x = 0) to the lower's (x = 1). A charge's relaxation energy is its energy at the other's structure above its own minimum. Its phonon energy is from the cell's curvature along Q about that minimum, and its Huang–Rhys factor counts the phonons in its relaxation. A barrier on the curves is the least classical energy at which the two states meet, with the carrier at its band's edge. Tunnelling or a crossing off the line can make a real activation energy far lower, and a repulsive centre's field adds to it. Marcus's is (released − λ)²/4λ, for the mean relaxation energy λ, where the two are within twofold. A capture is inverted if it releases more than the final charge's relaxation energy. Light's energies are vertical ones, between the level and that band's edge. They're given where they lie in the gap and both charges keep the carrier on the defect, and don't show that it glows. A width is at half height, for a Gaussian. It takes one vibration along the line for all those in the cell, and so is narrower than they would give wherever soft and stiff ones both take part. A cross-section is for direct capture by many phonons alone, into one final structure, and is the coefficient over √(3kT/m), with the density-of-states mass. It leaves out capture through excited or hydrogen-like states, other vibrations, Auger capture and light, so a real one can be far larger. The carrier is taken to be in its band, though many oxides trap holes by themselves. A host's atom between the sites, with an empty site beside it, has sometimes just swung aside by about 1 Å, with its bonds whole. A small v is a vacancy.", "notes_with_values_in_HSE06_unless_they_name_another_method": ["Some of these results are doubtful; see the notes after them."], "band_gap_eV": {"HSE06": 7.82, "DD-r²SCAN": 10.58, "HISS": 8.97, "r²SCAN": 6.61}, "level_above_valence_band_eV": {"HSE06": 1.24, "DD-r²SCAN": 2.7, "HISS": 1.81, "r²SCAN": 0.15}, "distance_between_the_minima_u½Å": {"HSE06": 3.43, "DD-r²SCAN": 3.2, "HISS": 3.96, "r²SCAN": 9.08}, "longest_move_of_an_atom_Å": {"HSE06": 0.34, "DD-r²SCAN": 0.32, "HISS": 0.37, "r²SCAN": 0.82}, "part_of_each_relaxation_energy_from_ions_beyond_the_cell_eV": 0.33, "states": [{"charge": 3, "net_spin_μB": 1, "structure_in_HSE06": "One Ga lies between the sites, with 4 O at 1.74 to 2.01 Å. One N lies 0.34 Å from a 2-fold site of O, with 1 O at 1.12 Å and 1 Si at 2.01 Å. One O lies between the sites, with 1 N at 1.12 Å, 2 Si at 2.83 to 3.38 Å and 9 O at 2.84 to 3.51 Å. A 4-fold site of Si is empty, 2.10 Å from the Ga, 1.70 Å from the N and 1.47 Å from the O. A 2-fold site of O is empty, 3.32 Å from the Ga, 2.50 Å from the N and 1.51 Å from the O. The two empty sites are 1.62 Å apart. Only an atom's twelve nearest neighbours are counted, and others may be as near as the last.", "relaxation_is_a_rough_one_from_an_extended_curve_in": "r²SCAN", "relaxation_energy_eV": {"HSE06": 1.75, "DD-r²SCAN": 1.89, "HISS": 1.95, "r²SCAN": 2.41}, "phonon_energy_meV": {"HSE06": 31, "DD-r²SCAN": 34, "HISS": 28, "r²SCAN": 18}, "Huang_Rhys_factor": {"HSE06": 49.0, "DD-r²SCAN": 49.0, "HISS": 60.0, "r²SCAN": 120.0}}, {"charge": 2, "net_spin_μB": 2, "structure_in_HSE06": "One Ga lies between the sites, with 4 O at 1.73 to 2.03 Å. One N lies 0.39 Å from a 2-fold site of O, with 1 O at 1.21 Å and 1 Si at 1.76 Å. One O lies between the sites, with 1 N at 1.21 Å, 2 Si at 2.75 to 2.92 Å, 8 O at 2.94 to 3.46 Å and 1 Ga at 3.47 Å. A 4-fold site of Si is empty, 2.11 Å from the Ga, 1.56 Å from the N and 1.37 Å from the O. A 2-fold site of O is empty, 3.33 Å from the Ga, 2.35 Å from the N and 1.23 Å from the O. The two empty sites are 1.62 Å apart. Only an atom's twelve nearest neighbours are counted, and others may be as near as the last.", "relaxation_energy_eV": {"HSE06": 1.85, "DD-r²SCAN": 1.98, "HISS": 1.95, "r²SCAN": 2.0}, "phonon_energy_meV": {"HSE06": 36, "DD-r²SCAN": 40, "HISS": 32, "r²SCAN": 37}, "Huang_Rhys_factor": {"HSE06": 45.0, "DD-r²SCAN": 44.0, "HISS": 54.0, "r²SCAN": 48.0}}], "electron_capture": {"reaction": "Ga_Si–N_O(+3) + e⁻ → Ga_Si–N_O(+2)", "centre": "attractive", "energy_released_eV": {"HSE06": 6.58, "DD-r²SCAN": 7.88, "HISS": 7.16, "r²SCAN": 6.46}, "barrier_rests_on_an_extended_curve_in": "HSE06, DD-r²SCAN and HISS", "barrier_on_the_curves_eV": {"HSE06": "over 2.5", "DD-r²SCAN": "over 2.5", "HISS": "over 2.5", "r²SCAN": "not found, as the level stops moving"}, "Marcus's_barrier_eV": {"HSE06": "over 2.5", "DD-r²SCAN": "over 2.5", "HISS": "over 2.5", "r²SCAN": 2.05}, "emitted_light_eV": {"HSE06": 4.73, "DD-r²SCAN": 5.91, "HISS": 5.21, "r²SCAN": 4.46}, "its_width_at_0_K_eV": {"HSE06": 0.69, "DD-r²SCAN": 0.73, "HISS": 0.68, "r²SCAN": 0.52}, "absorbed_light_that_frees_the_carrier_eV": {"DD-r²SCAN": 9.78}, "doubts_on_the_cross_section": "In HSE06 the capture releases over three times its relaxation energy, where one vibration gives far too little, and other routes usually take over. An attractive centre often captures much faster through its hydrogen-like states.", "direct_multiphonon_cross_section_at_300_K_cm²": {"HSE06": "under 1e-24", "DD-r²SCAN": "under 1e-24", "HISS": "under 1e-24"}, "in_HSE06": {"coupling_eV_per_u½Å": 0.0018, "coupling_taken_at": "Ga_Si–N_O(+2)", "Sommerfeld_factor_at_300_K": 76.0}}, "hole_capture": {"reaction": "Ga_Si–N_O(+2) + h⁺ → Ga_Si–N_O(+3)", "centre": "repulsive", "energy_released_eV": {"HSE06": 1.24, "DD-r²SCAN": 2.7, "HISS": 1.81, "r²SCAN": 0.15}, "barrier_on_the_curves_eV": {"HSE06": 0.04, "HISS": 0.0}, "Marcus's_barrier_eV": {"HSE06": 0.04, "DD-r²SCAN": 0.07, "HISS": 0.0, "r²SCAN": 0.48}, "emitted_light_eV": {"DD-r²SCAN": 0.8}, "absorbed_light_that_frees_the_carrier_eV": {"HSE06": 3.1, "DD-r²SCAN": 4.67, "HISS": 3.77, "r²SCAN": 2.14}, "doubts_on_the_cross_section": "In HSE06 and DD-r²SCAN the curves cross close to the minimum at which the coupling was taken, where a coupling that is linear in the move vanishes, so the cross-section may be off tenfold or more, mostly by being too small. A point charge overstates the repulsion of so heavy or weakly screened a carrier.", "direct_multiphonon_cross_section_at_300_K_cm²": {"HSE06": "under 1e-24", "DD-r²SCAN": "under 1e-24"}, "in_HSE06": {"coupling_eV_per_u½Å": 0.01, "coupling_taken_at": "Ga_Si–N_O(+2)", "Sommerfeld_factor_at_300_K": 9.7e-17}}, "agreement_between_methods": {"the_level_lies": {"in the gap's lower half": "HSE06, DD-r²SCAN, HISS and r²SCAN"}, "the_lower_barrier_on_the_curves_is": {"the hole's": "HSE06, DD-r²SCAN and HISS"}, "the_electron's_capture_is": {"inverted": "HSE06, DD-r²SCAN, HISS and r²SCAN"}, "the_hole's_capture_is": {"not inverted": "HSE06, HISS and r²SCAN", "inverted": "DD-r²SCAN"}, "range_of_λ_among_the_hybrids_as_percent_of_its_mean": 8}, "atoms_in_HSE06": {"orbital_that_takes_the_carrier": "By Löwdin's projections at x = 0.5 and one k-point, which can make like atoms differ, it has 54% on N1 (mostly p) and 38% on O1 (mostly p), and 0% on the half of the atoms that is furthest from the defect.", "bonds_and_near_distances_that_change_most_Å_from_+3_to_+2": ["Si1–N1 2.005 → 1.762", "N1–O1 1.122 → 1.209", "Si1–O8 1.560 → 1.601", "O4–Ga1 1.992 → 2.031", "O6–Si4 1.648 → 1.615", "Si3–O7 1.646 → 1.615"], "columns": "atom | place at x = 0, in Å from the defect's middle | move to x = 1, in Å | moments at x = 0 and 1, in μB | Bader charges likewise", "nearest_atoms": ["Ga1 | 1.21 2.08 -0.02 | 0.01 -0.01 -0.03 | 0.00 0.01 | 2.04 2.04", "N1 | -0.06 -1.03 -1.09 | 0.01 0.05 0.15 | 0.47 0.95 | 0.33 -0.38", "O1 | -0.46 -1.07 -0.04 | -0.07 0.16 0.21 | 0.39 0.81 | -0.32 -0.44", "O2 | -0.38 1.83 -0.70 | -0.03 0.15 0.06 | 0.00 0.00 | -1.49 -1.49", "O3 | 1.80 0.57 0.62 | 0.12 0.08 0.01 | 0.00 0.00 | -1.49 -1.49", "O4 | 1.45 3.79 0.98 | 0.01 0.02 -0.01 | 0.00 0.00 | -1.61 -1.62", "Si1 | 1.32 -2.23 -1.91 | -0.24 0.16 0.18 | 0.07 0.14 | 3.29 3.32", "O5 | 2.60 3.14 -1.01 | 0.02 0.02 -0.01 | 0.00 0.00 | -1.61 -1.62", "Si2 | -2.85 0.09 2.04 | 0.18 -0.09 -0.11 | 0.00 0.01 | 3.28 3.29", "O6 | 0.26 -3.25 -2.44 | -0.02 0.00 0.05 | 0.01 0.02 | -1.65 -1.67", "O7 | 2.16 -2.61 -0.63 | -0.06 0.01 0.02 | 0.02 0.02 | -1.65 -1.66", "O8 | 2.02 -1.32 -2.98 | -0.14 0.04 0.09 | 0.01 0.01 | -1.66 -1.67", "Si3 | 2.67 -4.03 0.03 | -0.04 0.03 -0.03 | 0.00 0.00 | 3.35 3.35", "Si4 | 0.15 -4.37 -3.65 | 0.03 0.04 0.05 | 0.00 0.00 | 3.35 3.35"]}, "curves_in_HSE06": {"columns": "x | Q in u½Å | the cell's energy in eV above its own minimum, of Ga_Si–N_O(+3) | of Ga_Si–N_O(+2). Brackets mark a point that the curve leaves out, as one charge's electrons are changing their state there or before it, and a dash one that wasn't obtained.", "points": ["-1.44 | -4.94 | 2.597 | –", "-1.05 | -3.60 | 1.397 | –", "-0.68 | -2.34 | 0.594 | (3.702)", "-0.32 | -1.10 | 0.134 | 2.533", "0.00 | 0.00 | 0.000 | 1.520", "0.25 | 0.86 | 0.084 | 0.888", "0.50 | 1.71 | 0.343 | 0.411", "0.75 | 2.57 | 0.787 | 0.107", "1.00 | 3.43 | 1.421 | 0.000", "1.29 | 4.42 | (2.356) | 0.157", "1.56 | 5.35 | (3.256) | 0.618", "1.83 | 6.27 | – | 1.419", "2.10 | 7.19 | – | 2.621"]}, "host_crystal": {"primitive_cell_Å": ["4.9192 0.0000 0.0000", "-2.4596 4.2602 0.0000", "0.0000 0.0000 5.4160"], "supercell_matrix": [[-2, 1, 0], [-2, -3, 0], [2, 1, 2]], "nearest_image_Å": 13, "means_over_directions_in_r²SCAN": {"optical_permittivity": 2.4, "static_permittivity": 4.5, "mean_longitudinal_optical_phonon_meV": 124}, "masses_of_one_band_and_valley_in_HSE06": {"electron": {"density_of_states": 0.49, "harmonic_mean": 0.49}, "hole": {"density_of_states": 4.2, "harmonic_mean": 3.0}}}, "notes_on_the_results": {"notes_with_values_in_HSE06_unless_they_name_another_method": ["In Ga_Si–N_O(+3), Ga has left its site.", "The search for starts, in HSE06 or r²SCAN, met a state well under its own lowest Ga_Si–N_O(+3), at this charge or another, in which the host had rearranged further or another defect had formed. That state wasn't taken as a start.", "This Ga_Si–N_O(+2) lies 0.15 eV above the lowest that was found at that charge, and so is metastable. The level between the two charges' lowest states is at 1.09 eV from the valence band's edge.", "In Ga_Si–N_O(+2), Ga has left its site.", "Ga_Si–N_O(+2) is never the lowest charge (a negative U), by at least 0.11 eV: +3 and +1 are equal at 0.99 eV from the valence band's edge.", "In HSE06, DD-r²SCAN, HISS and r²SCAN the charge correction of Ga_Si–N_O(+3) is large or fits poorly, so the level is less sure.", "In r²SCAN an atom ended over 0.25 Å from its start, so the values are for another structure than HSE06's.", "In r²SCAN the level stops moving along the line before it reaches the conduction band. An excited state, which an extended curve may follow, or other motions could still take it there, so this doesn't show that electrons are captured slowly.", "In r²SCAN an atom moves by over 0.6 Å, so one straight vibration describes the change only roughly.", "A level that involves a strongly relaxed state can depend on the cell. "]}, "run_times": ["HSE06 relaxation and search for lower electronic states in our DFT code, 4 runs (144 atoms): 24 to 41 s each on one H100.", "HSE06 in our DFT code: both charges' relaxations, the points of both curves, and the searches for lower electronic states (144 atoms): 152 s on one H100.", "HSE06 relaxation of the perfect supercell, and band edges in the primitive cell, in our DFT code (144 atoms): 15 s on one H200.", "HSE06 electron–phonon couplings with the band edges in our DFT code (144 atoms): 147 s on one H100.", "DD-r²SCAN in our DFT code: both charges' relaxations, the points of both curves, and the searches for lower electronic states (144 atoms): 270 s on one H100.", "DD-r²SCAN relaxation of the perfect supercell, and band edges in the primitive cell, in our DFT code (144 atoms): 14 s on one H200.", "HISS in our DFT code: both charges' relaxations, the points of both curves, and the searches for lower electronic states (144 atoms): 214 s on one H100.", "HISS relaxation of the perfect supercell, and band edges in the primitive cell, in our DFT code (144 atoms): 24 s on one H200.", "r²SCAN in our DFT code: both charges' relaxations, the points of both curves, and the searches for lower electronic states (144 atoms): 865 s on 32 vCPUs (Intel Xeon 6975P-C).", "r²SCAN relaxation of the perfect supercell, and band edges in the primitive cell, in our DFT code (144 atoms): 10 s on 32 vCPUs (AMD EPYC)."]}